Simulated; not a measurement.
{"formula": "GdIr2Si2", "space_group": "P4/nmm", "property": "phonon-limited electrical resistivity", "method": {"name": "Harmonic phonons and their coupling to each spin's electrons by linear response in PBEsol, without spin–orbit coupling, and then the Boltzmann equation with the spins held in the ground state's order, whose result our own script scales to the converged plasma energies", "program": "dft", "known_error": "It leaves out magnons and disorder of the spins, and in our tests it gave 0.24 to 0.79 times the measured resistivities of seven magnets that are ordered at 300 K, and Fe's current a polarisation of 21%, against 77% measured in a film (arXiv:2412.20531), but no crystal in those tests has f electrons among its bands."}, "notes": ["The mesh of phonons stands for a supercell 12 Å wide.", "The resistivity that is given without an axis is the inverse of the conductivity's mean over directions, any mean free path is a mean too, and each plasma energy a root mean square.", "Magnons and disorder of the spins are left out. They add to the resistivity and mix the two spins' currents, the more so the nearer the ordering temperature is, which isn't calculated here. PBEsol treats the f electrons of Gd as ordinary band electrons, which is wrong where they are nearly localised. Spin–orbit coupling, which mixes the spins, is left out too, and may matter with Ir.", "A magnet's phonons are interpolated plainly, with no correction from the mesh for the Fermi surface, which can put λ a fifth or more off.", "These numbers are for spins that are held in order, which can itself make directions differ. If the real crystal orders only below 300 K, or not at all, then at 300 K its current isn't polarised, and any disordered moments may scatter more than the phonons do.", "It's in PBEsol since we don't run r²SCAN's linear response on magnets.", "The remaining notes are on the crystal's structure and ground state.", "r²SCAN can choose the wrong magnetic order in a metal."], "caution": "Some of these results are doubtful; see the notes after them.", "values": {"resistivity_300K_microohm_cm": 46, "resistivity_by_axis_300K_microohm_cm": {"a": 35, "c": 120}, "current_weighted_mean_free_path_300K_nm": 3.7, "size_of_the_currents_spin_polarisation_percent": 0, "carriers_by_spin": {"each": {"plasma_energy_eV": 2.7, "states_at_fermi_level_per_eV_per_atom": 0.26, "electron_phonon_coupling_lambda": 0.58, "transport_electron_phonon_coupling": 0.61}}}, "structure": {"origin_choice": 2, "cell": {"a": 4.126, "c": 9.828}, "sites": [["Gd", "2c", 0.25, 0.25, 0.2547], ["Ir", "2a", 0.75, 0.25, 0], ["Ir", "2c", 0.25, 0.25, 0.6281], ["Si", "2b", 0.75, 0.25, 0.5], ["Si", "2c", 0.25, 0.25, 0.87]], "relaxed_in": "r²SCAN", "starting_structure": "a calculated one from the Open Quantum Materials Database"}, "ground_state": {"method": "r²SCAN", "program": "dft", "energy_above_hull_meV_per_atom": 32, "magnetic_order": "antiferromagnetic"}, "notes_on_the_results": {"notes": ["The values aren't for the structure given, but for the one to which it relaxes again in PBEsol, where its volume is 1.5% smaller. The moments within its atoms' spheres are 2% below the ground state's.", "The two spins conduct alike along every direction, so the current isn't polarised.", "Any mean free path isn't scaled to the converged plasma energies, and its convergence wasn't checked. With an eighth of the points on the mesh for the Fermi surface, the resistivity differs by up to 4%. For any spin that carries much of the current, the full mesh's density of states is within 3% of the converged one. The phonons' own mesh wasn't refined. At q = (0, 0, 0.5), q = (0.5, 0, 0.5) and q = (0.5, 0.5, 0.5) in the reciprocal axes of the cell that is given, where a distortion would double the primitive cell, the phonons are merely interpolated, so an instability there could be missed.", "The remaining notes are on the crystal's structure and ground state.", "The crystal lies 32 meV per atom above another structure of this formula, one from the Materials Project in space group I4/mmm."]}, "run_times": {"this_property": ["PBEsol single point, 2 runs (10 atoms, spin-polarised): 12 s (64 k-points) and 57 s (576 k-points) on 4 vCPUs (Intel Xeon).", "PBEsol relaxation (10 atoms, 256 k-points, spin-polarised, 6 steps): 19 s on 16 vCPUs (Intel Xeon).", "PBEsol DFPT electron–phonon coupling with its ground state and Boltzmann resistivity (10 atoms, 216 k-points, 8-point q-mesh, 4,096-point fine k- and q-mesh, spin-polarised): 40 min on 60 vCPUs (Intel Xeon).", "Together these used 40 vCPU-hours."]}}